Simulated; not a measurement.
{"formula": "RbBiCo2Cl8", "space_group": "R-3", "property": "magnetic ground state among collinear orders", "method": {"name": "r²SCAN+U+rVV10 (U = 2.3 eV on Co)", "program": "dft", "known_error": "On oxides and halides with a U in our tests, it told rightly whether a magnet has a net moment or is an antiferromagnet in 158 of 184, missed measured ordered moments by 0.3 μB on average, and gave an order to 10 of 11 that really have none. Its competing phases and elements may have used any of our builds. Put on one zero, their energies agreed within 0.13 meV per atom in nine of ten, but about one magnetic run in fifty ended in another state."}, "notes": ["The moments are spins alone, and a site's is that within a sphere whose radius is about 0.4 of its atom's shortest bond.", "A label such as Cl1 counts that element's sites, in the structure's order.", "The values with spin–orbit coupling rest on a further run, with no atom moved and the spins started along c. All the others leave it out.", "In our tests on five chlorides and bromides, the gap in r²SCAN with a U was up to 1.5 eV too narrow.", "With spin–orbit coupling a gap in r²SCAN+U+rVV10 is usually too narrow, so it needn't be nearer the real one than the gap without."], "caution": "Some of these results are doubtful; see the notes after them.", "structure": {"cell": {"a": 6.391, "c": 27.265}, "sites": [["Rb", "3a", 0, 0, 0], ["Bi", "3b", 0, 0, 0.5], ["Co", "6c", 0, 0, 0.2523], ["Cl", "6c", 0, 0, 0.333], ["Cl", "18f", 0.0162, 0.3564, 0.5574]], "relaxed_in": "r²SCAN+U+rVV10 (U = 2.3 eV on Co)", "starting_structure": "a calculated one from the Alexandria database"}, "values": {"magnetic_order": "antiferromagnetic", "kind_of_order_is_decided_in_this_method": true, "net_moment_μB_per_formula_unit": 0.0, "site_moments_μB": {"Co": [2.55, -2.55], "Cl1": [0.07, -0.07], "Cl2": [0.03, -0.03]}, "with_spin_orbit": {"sizes_of_spin_moments_μB": {"Co": 2.55}}, "without_it_on_the_same_k_points": {"sizes_of_spin_moments_μB": {"Co": 2.55}}, "list_of_orders": [{"order": "spins opposed in none of the Co–Co pairs at 5.76 Å and all at 5.95 Å", "energy_meV_per_magnetic_atom": -0.7}, {"order": "the ground state's order (spins opposed in all of the Co–Co pairs at 5.76 Å and all at 5.95 Å)", "energy_meV_per_magnetic_atom": -0.5}, {"order": "spins opposed in 1/3 of the Co–Co pairs at 5.76 Å and 1/3 at 5.95 Å", "energy_meV_per_magnetic_atom": -0.4}, {"order": "spins opposed in 2/3 of the Co–Co pairs at 5.76 Å and 1/3 at 5.95 Å", "energy_meV_per_magnetic_atom": -0.4}, {"order": "parallel spins", "energy_meV_per_magnetic_atom": 0}]}, "ground_state": {"method": "r²SCAN+U+rVV10", "program": "dft", "energy_above_hull_meV_per_atom": 64}, "notes_on_the_results": {"notes": ["By their coarse meshes of k-points, the list's energies can be several meV off.", "The lowest orders that were compared lie within 1 meV per magnetic atom of each other, so in this method the crystal would order only below about 10 K, if at all, unless other pairs of spins couple more strongly.", "Spins are opposed in all of the Co–Co pairs at 5.76 Å and in all at 5.95 Å. The spins form alternating (001) layers, 4.4 to 4.7 Å apart.", "This is the lowest state found from 14 collinear starts. The list's distances and energies, per Co, are from rougher runs with fewer k-points, on the structure relaxed from parallel spins. With the full k-points, and relaxed only where that promised a gain, this state lies 0.6 meV per Co below parallel spins. Relaxing this order promised next to no gain, so its structure is the one to which the parallel start relaxed. The order that is lowest in the list has no final run to set against this one, so the pattern of the opposed spins is in doubt. The list leaves out further states, from 0.0 up.", "The electrons with a U may settle in several states, and this is the lowest that a search found in this cell."]}}